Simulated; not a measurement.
{"formula": "Ra2CeAmO6", "space_group": "Fm-3m", "property": "refractive index and optical absorption", "method": {"name": "r²SCAN by independent particles, moved to HSE06's gap, without excitons, local fields, phonons or spin–orbit coupling", "program": "dft", "known_error": "We have no test on magnets, and in our tests on 54 other crystals with direct gaps over 1.2 eV, it missed the refractive index measured below the gap by 3% on average."}, "notes": ["Spin–orbit coupling, which is left out, splits a partly filled f shell, and may change the gap and this spectrum markedly.", "The onsets share the error of HSE06's gap. We have no test on such magnets, and in our tests on four magnetic dioxides of actinides HSE06 missed the measured gap by 0.3 eV on average.", "The remaining notes are on the crystal's structure and ground state.", "Nearly all the compounds of Am and Ra from which the hull is built are copies of like elements' compounds, so a missing competing phase is likelier than usual.", "A partly filled 5f shell has several states in r²SCAN, and a calculation can end in one that is up to 0.1 eV per atom above the lowest, with another gap and another ranking of the magnetic orders. In our tests against measurement, r²SCAN bound trivalent americium too weakly, by about 0.8 eV for each Am atom, and tetravalent by 0.4. So it can make americium divalent where it really isn't.", "The ground state's moments on americium are the spins alone, without the orbital moments that spin–orbit coupling brings. In trivalent americium, the usual kind, the orbital moment cancels the spin, so americium may really have no moment.", "r²SCAN puts the filled 5f levels of americium too high and the empty ones too low, so the real gap may be much wider than r²SCAN's, as it was by 1.5 to 2 eV in our tests of three dioxides.", "r²SCAN can choose the wrong magnetic order, or give one to a crystal that really has none."], "caution": "Some of these results are doubtful; see the notes after them.", "values": {"refractive_index_at_long_wavelengths": 2.11, "electronic_permittivity": 4.45, "refractive_index_at_589_nm": 2.19, "abbe_number": null, "onset_of_direct_absorption_at_1_per_μm_eV": 3.23, "onset_above_band_gap_eV": 0.58, "onset_of_direct_absorption_at_10_per_μm_eV": 3.76, "direct_absorption_at_589_nm_per_μm": 0, "efficiency_of_an_ideal_solar_cell_0.5_μm_thick_by_direct_absorption_percent": 2.1}, "structure": {"cell": {"a": 8.905}, "sites": [["Ra", "8c", 0.25, 0.25, 0.25], ["Ce", "4a", 0, 0, 0], ["Am", "4b", 0.5, 0.5, 0.5], ["O", "24e", 0.2514, 0, 0]], "relaxed_in": "r²SCAN", "starting_structure": "a guess, made by putting other elements into another crystal's structure, with its cell estimated from like compounds, by learned potentials and a fit to DFT's volumes"}, "ground_state": {"method": "r²SCAN", "program": "dft", "energy_above_hull_meV_per_atom": 16, "magnetic_order": "antiferromagnetic"}, "notes_on_the_results": {"notes": ["Every transition is moved up by 1.71 eV, which makes the least direct gap 2.68 eV, as in HSE06. The band gap in HSE06 is 2.65 eV, and without phonons nothing is absorbed between the two.", "The transition across r²SCAN's least direct gap is forbidden or nearly so: its Kane energy 2|p|²/m is under 0.01 eV. No transition at that point up to 3.0 eV higher has a mean Kane energy of 1 eV.", "Direct absorption that is under 1 per μm, but can still matter in a thick piece, begins at the least direct gap of 2.68 eV.", "Some polarisation reaches 1 per μm at 3.22 eV, and at 3.73 eV all of them do, a spread of 0.52 eV. In between, the strongest absorption falls back to 0.32 per μm, at 3.59 eV.", "Up to 10 eV, the mean ε₂, smoothed by 0.1 eV, has 5 peaks, of which the lowest in energy and the most prominent are 0.53 at 3.4 eV, 3.8 at 3.9 eV, 4.4 at 6.0 eV and 7.0 at 9.6 eV.", "The mean index rises by 0.0662 from 656 to 486 nm, for an Abbe number of 17.9, which doesn't count, since the crystal absorbs at or near those wavelengths.", "Sunlight (AM1.5G) offers 4.5 mA/cm² above the band gap of 2.65 eV, of which a film 500 nm thick on a mirror, with no reflection at its front, absorbs 1.0. With only the radiative loss of a perfect absorber with that gap, a film's efficiency would be 2.1%. That is as uncertain as the absorption near the edge.", "The shift exceeds the gap that it corrects, so the strength of the absorption near the edge is uncertain. Where that absorption is strong, the index is uncertain too, even at long wavelengths. In a magnet one shift for all transitions is crude, and those within an ion's own shell, which colour many such crystals, are missing. Its magnetic order, with its orbitals, has less symmetry than the given structure, and so adds to any difference between polarisations. Domains, or warmth, would average that part out. With Am, spin–orbit coupling could lower the edge by anything from almost nothing to about 1.2 eV, and no value from this spectrum is corrected for that. If p, d or f levels of Am form a band edge, spin–orbit coupling mixes them, which can brighten a weak or forbidden transition, though not one that parity forbids, and can shrink the spread between polarisations. r²SCAN misplaces the f levels of Ce and Am, so the transitions from or to them are unreliable.", "The order of its spins splits polarisations that the given structure makes alike, so the spread of the onsets is unsure, and the birefringence may owe something to that order.", "The remaining notes are on the crystal's structure and ground state.", "In its magnetic order, a distortion strains the crystal by up to 1.1% and shifts atoms by up to 0.06 Å, which is averaged out in the structure that is given."]}, "run_times": {"this_property": ["HSE06 single point with band energies, 2 runs (40 atoms, 9 k-points, bands at 1 k-point, spin-polarised): 12 min each on 32 vCPUs (Intel Xeon).", "PBEsol+U single point, 2 runs (40 atoms, 6 k-points, spin-polarised): 47 s to 2.2 min each on 4 vCPUs.", "PBEsol+U search for the lowest filling of the orbitals (40 atoms, 6 k-points, spin-polarised, light settings): 1.7 min on 16 vCPUs (AMD EPYC).", "r²SCAN single point with independent-particle optics, 2 runs (40 atoms, 60 k-points, spin-polarised): 2.5 min (1 k-point for the optics, 190 empty bands) and 2.9 h (276 empty bands, k·p interpolation between the k-points) on 16 vCPUs (Intel Xeon).", "Together these used 60 vCPU-hours."]}}